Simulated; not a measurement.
{"formula": "Mg3Sn(CO3)4", "space_group": "R32", "property": "orbital make-up of the electronic states", "method": {"name": "r²SCAN, with Löwdin's projections of the states", "program": "our DFT code", "known_error": "In our tests on 61 crystals, our DFT code and VASP agreed within 0.05 eV on a centre and 1 point on a share nine times in ten, but another choice of orbitals often changes a share by 10 to 60% of itself, and typically moves a centre by 0.1 eV, or by 0.3 for an early metal's d and 0.7 for a metal's p."}, "notes": ["Our DFT code projects the states on free atoms' orbitals, made orthogonal by Löwdin's method, and our own script averages over energy, so counts and shares are approximate.", "A shell's centre is the mean energy of the middle 80% of its filled states, over all its element's atoms, and its marks are the means around their 10% and 90% points. Its count includes its share of the bonds, so a formally empty shell has one too.", "What a shell has below the lowest energy that is counted, as in the 2s bands of N, O and F, is left out, so its count can be short.", "Energies are from the valence-band top, and states are counted down to −12 eV, or −17 for Sn 5s. A shell may have gaps between its marks, so its centre is a mean and needn't be a level. Weight in a distant band can pull a mark far out, and the centre too.", "The shares of the highest filled and the lowest empty state are means over any states that are degenerate with them. Those within 0.3 eV can differ, since a flatter band nearby can outweigh that state.", "The rest of the states lies in shells that aren't named, such as most elements' outer s, or in no orbital, as between the atoms. Most metals' empty p shells aren't projected on, so their neighbours' counts and shares take in part of that weight.", "These states are calculated without spin–orbit coupling, which would split Sn 5p.", "The remaining notes are on the crystal's structure and ground state.", "The gap in r²SCAN is typically 20 to 30% too narrow, by our tests.", "With spin–orbit coupling a gap in r²SCAN is usually too narrow, so it needn't be nearer the real one than the gap without."], "structure": {"cell": {"a": 9.58, "c": 7.885}, "sites": [["Mg", "9d", 0.5465, 0, 0], ["Sn", "3a", 0, 0, 0], ["C", "3b", 0, 0, 0.5], ["C", "9e", 0.4536, 0, 0.5], ["O", "9e", 0.5884, 0, 0.5], ["O", "9e", 0.8655, 0, 0.5], ["O", "18f", 0.0113, 0.2122, 0.1902]], "relaxed_in": "r²SCAN", "starting_structure": "a calculated one from the Alexandria database"}, "values": {"filled_shells": {"Sn 5s": {"electrons_per_atom": 1.9, "centre_eV": -3.47, "lower_mark_eV": -8.4, "upper_mark_eV": -0.1}, "Sn 5p": {"electrons_per_atom": 0.9, "centre_eV": -4.95, "lower_mark_eV": -8.7, "upper_mark_eV": -2.5}, "C 2p": {"electrons_per_atom": 1.4, "centre_eV": -7.08, "lower_mark_eV": -8.0, "upper_mark_eV": -5.7}, "O 2p": {"electrons_per_atom": 4.9, "centre_eV": -4.24, "lower_mark_eV": -8.4, "upper_mark_eV": -1.6}}, "shares_within_0.3_eV_of_the_valence_band_top_percent": {"O 2p": 57, "Sn 5s": 37, "C 2p": 2, "the rest": 4}, "shares_within_0.3_eV_of_the_conduction_band_bottom_percent": {"Sn 5p": 56, "C 2p": 20, "O 2p": 15, "the rest": 9}, "shares_of_the_highest_filled_state_percent": {"O 2p": 59, "Sn 5s": 36, "C 2p": 2, "the rest": 3}, "shares_of_the_lowest_empty_state_percent": {"Sn 5p": 58, "C 2p": 20, "O 2p": 15, "the rest": 6}}, "ground_state": {"method": "r²SCAN", "program": "our DFT code", "energy_above_hull_meV_per_atom": 59, "magnetic_order": "none"}, "run_times": {"this_property": ["Our DFT code, r²SCAN single point with density of states (20 atoms, 5×5×5 k-mesh, 10×10×10 k-mesh for the density of states): 30 s on 16 vCPUs (AMD EPYC)."]}}